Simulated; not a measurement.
{"formula": "Bi2O2IBr", "space_group": "P4mm", "property": "band gap", "method": {"name": "HSE06, without phonons or spin–orbit coupling, but for the values that name the coupling", "program": "dft", "known_error": "In our tests on 56 compounds of Tl, Pb or Bi, HSE06 without spin–orbit coupling missed the measured gap by 0.5 eV on average, and was usually too wide."}, "notes": ["The change that spin–orbit coupling makes to the gap is from HSE06 made self-consistent with it.", "In our tests on 16 gaps under 4 eV, HSE06 with the coupling was 0.2 eV narrower than measured on average, and it can be 1 eV narrower in an ionic crystal."], "structure": {"cell": {"a": 3.953, "c": 8.73}, "sites": [["Bi", "1a", 0, 0, 0], ["Bi", "1b", 0.5, 0.5, 0.2823], ["O", "2c", 0.5, 0, 0.1408], ["I", "1a", 0, 0, 0.4939], ["Br", "1b", 0.5, 0.5, 0.8224]], "relaxed_in": "r²SCAN+rVV10", "starting_structure": "a calculated one, made by putting other elements into a structure from the Materials Project or the Crystallography Open Database and relaxing it with the learned potential PET-OMat"}, "values": {"band_gap_eV": 2.31, "gap_type": "indirect", "valence_top_at": "X", "conduction_bottom_at": "Z", "least_direct_gap_eV": 2.81, "least_direct_gap_at": "Z", "band_gap_with_spin_orbit_eV": 1.87, "least_direct_gap_with_spin_orbit_eV": 2.13}, "measured": ["Measured on Bi2BrIO2 (alloy, P4/nmm): band gap 1.86 eV (optical absorption edge).", "Measured on Bi2IBrO2 (alloy, P4/nmm): band gap 1.81 eV (diffuse-reflectance absorption edge)."], "ground_state": {"method": "r²SCAN+rVV10", "program": "dft", "energy_above_hull_meV_per_atom": 4, "band_gap_eV": 1.85, "band_gap_with_spin_orbit_eV": 1.43, "magnetic_order": "none"}, "run_times": {"this_property": ["HSE06 single point (6 atoms, 64 k-points): 13 s on 16 vCPUs (Intel Xeon).", "HSE06 single point with band energies (6 atoms, 36 k-points, bands at 4 k-points): 10 s on 16 vCPUs (AMD EPYC).", "HSE06+SOC single point with band energies (6 atoms, 36 k-points, bands at 4 k-points): 38 s on 16 vCPUs (AMD EPYC).", "Together these used 16 vCPU-minutes."]}}